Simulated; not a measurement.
{"formula": "InAl2N3", "space_group": "Cc", "property": "dielectric response", "method": {"name": "r²SCAN perturbation theory, at 0 K", "program": "dft", "known_error": "In our tests against measurements, in r²SCAN, electronic permittivities of main-group and closed-shell compounds were typically 4% too high (65 crystals), and static ones under 20 were 4% off (85, mostly measured at room temperature)."}, "notes": ["The indices and the reflectance, at normal incidence, hold well below the gap and above the vibrations, and the polarisability is by Clausius and Mossotti's relation. A single permittivity is a mean over directions, and the single index and the reflectance follow from the mean electronic permittivity. The principal indices are listed lowest first, and the birefringence is their spread.", "Tensors have x along a and y in the plane of a and b, and a Born tensor is that of the atom at its site's listed position, with a row for each direction of the field. An element's sites are numbered in the structure's order.", "The listed frequencies are harmonic, at Γ and transverse, with each degenerate set given once. Stability away from Γ wasn't calculated.", "The static permittivity is for a cell that keeps its shape, so it leaves out any part from a piezoelectric strain.", "The remaining notes are on the crystal's structure and ground state.", "The gap in r²SCAN is typically 20 to 30% too narrow, by our tests."], "values": {"static_permittivity": 9.38, "electronic_permittivity": 5.11, "ionic_permittivity": 4.26, "refractive_index": 2.26, "principal_refractive_indices": [2.247, 2.263, 2.274], "birefringence": 0.027, "reflectance_below_the_gap": 0.15, "electronic_polarisability_Å3_per_formula_unit": 9.87, "static_permittivity_tensor": [[9.39, 0, -0.05], [0, 9.32, 0], [-0.05, 0, 9.42]], "electronic_permittivity_tensor": [[5.14, 0, 0.05], [0, 5.12, 0], [0.05, 0, 5.08]], "born_charges_e": [{"site": "In", "mean": 2.76, "tensor": [[2.76, 0.06, -0.03], [0.06, 2.78, 0.13], [-0.04, -0.17, 2.74]]}, {"site": "Al1", "mean": 2.57, "tensor": [[2.56, -0.33, 0.05], [0.3, 2.59, 0.01], [0.07, -0.01, 2.55]]}, {"site": "Al2", "mean": 2.58, "tensor": [[2.59, 0.27, -0.01], [-0.36, 2.56, -0.16], [-0.01, 0.2, 2.6]]}, {"site": "N1", "mean": -2.66, "tensor": [[-2.75, 0.09, -0.04], [0.09, -2.64, -0.07], [-0.04, -0.07, -2.59]]}, {"site": "N2", "mean": -2.61, "tensor": [[-2.64, 0.08, -0.02], [0.14, -2.54, -0.05], [0.01, -0.02, -2.65]]}, {"site": "N3", "mean": -2.63, "tensor": [[-2.51, -0.03, 0.06], [0.03, -2.74, 0.03], [0.01, 0.03, -2.63]]}], "infrared_active_frequencies_cm-1": [121, 135, 159, 191, 239, 244, 291, 311, 354, 355, 428, 442, 452, 458, 504, 534, 553, 570, 574, 575, 590, 606, 622, 628, 634, 647, 668, 671, 682, 687, 692, 734, 737], "permittivity_that_each_adds": [0.0, 0.0, 0.0, 0.14, 0.14, 0.16, 0.0, 0.0, 0.06, 0.0, 0.04, 0.03, 0.01, 0.01, 0.03, 0.43, 0.09, 0.22, 0.0, 0.06, 0.56, 0.82, 0.22, 0.38, 0.3, 0.13, 0.04, 0.12, 0.0, 0.01, 0.02, 0.07, 0.16], "other_optical_frequencies_cm-1": [], "highest_polar_longitudinal_frequency_cm-1": 834}, "structure": {"cell": {"a": 5.59, "b": 9.73, "c": 5.554, "beta": 108.9}, "sites": [["In", "4a", 0, 0.0875, 0], ["Al", "4a", 0.0003, 0.4175, 0.9971], ["Al", "4a", 0.4979, 0.2444, 0.9965], ["N", "4a", 0.3524, 0.3987, 0.0962], ["N", "4a", 0.3589, 0.2309, 0.6312], ["N", "4a", 0.407, 0.0811, 0.1343]], "relaxed_in": "r²SCAN", "starting_structure": "a calculated one from the Alexandria database"}, "ground_state": {"method": "r²SCAN", "program": "dft", "energy_above_hull_meV_per_atom": 50, "magnetic_order": "none"}, "notes_on_the_results": {"notes": ["Of the 4.26 that the ions add to the mean permittivity, 0.82 comes from the vibration at 606 cm⁻¹ (kinetic energy 68% N and 32% Al), 0.56 from that at 590 cm⁻¹ (77% N and 22% Al) and 0.43 from that at 534 cm⁻¹ (91% N). The lowest vibration that adds 0.1 or more is at 191 cm⁻¹ (41% Al, 40% In and 19% N), and adds 0.14. The polar vibrations' mean frequency, weighted by what each adds and taken over inverse squares, is 462 cm⁻¹.", "The lowest optical vibration's kinetic energy is 86% In, and the highest one's 85% N and 15% Al.", "The remaining notes are on the crystal's structure and ground state.", "Another structure of this formula, one from the Materials Project in space group Cmc2_1, lies 42 meV per atom below the crystal."]}, "run_times": {"this_property": ["r²SCAN DFPT Γ-point phonons, permittivity and Born charges with their ground state (12 atoms, 5×5×5 k-mesh, further k-points of its own for the field's response): 32 s on 16 vCPUs (AMD EPYC)."]}}